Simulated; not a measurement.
{"formula": "AgCuIn2S4", "space_group": "I-4", "property": "surface energy and band edges", "of": {"face": "(1 1 0)", "terminations": ["S, with AgIn at 0.11 Å beneath it as cut", "CuInS2, with S at 1.90 Å beneath it as cut"]}, "method": {"name": "r²SCAN on a slab, with HSE06 for the band edges that are marked so", "program": "dft", "known_error": "In our tests on ten faces, ionisation energies were on average 0.4 eV off in HSE06 and 0.8 in r²SCAN, and up to 1.1 and 1.7 too low (MgO), and seven faces' affinities 0.3 and 0.4 eV off on average, and up to 0.9 and 1.2; the surface energy is untested."}, "notes": ["The cut breaks 4.4 In–S (2.48 to 2.50 Å), 2.2 Ag–S (2.54 Å) and 2.2 Cu–S (2.32 Å) bonds per nm², for the two new faces together.", "The slab's two sides differ, so its energy and stress are their means, and any pair of numbers is in the order of the terminations.", "The slab is bare and stoichiometric. A learned potential (PET-OMat) chose its cut and starting positions, from which r²SCAN relaxed it, with its middle held. A reconstruction may have been missed.", "The remaining notes are on the crystal's structure and ground state.", "r²SCAN puts Cu's and Ag's filled d levels too high, so such a compound's gap is typically 0.6 to 1.1 eV too narrow, and can close."], "structure": {"cell": {"a": 5.671, "c": 11.362}, "sites": [["Ag", "2a", 0, 0, 0], ["Cu", "2c", 0, 0.5, 0.25], ["In", "2b", 0, 0, 0.5], ["In", "2d", 0, 0.5, 0.75], ["S", "8g", 0.2318, 0.2588, 0.3668]], "relaxed_in": "r²SCAN", "starting_structure": "a calculated one from the Materials Project", "slab": {"atoms": 40, "thickness_A": 20.1, "surface_cell": {"a": 6.95, "b": 6.95, "gamma": 109.6}}}, "values": {"mean_surface_energy_J_per_m2": 0.48, "ionisation_energy_eV": [5.42, 5.46], "electron_affinity_eV": [4.98, 5.02], "ionisation_energy_hse06_eV": [6.04, 6.07], "electron_affinity_hse06_eV": [4.79, 4.81], "mean_tensile_surface_stress_averaged_over_directions_N_per_m": 0.3, "outer_atoms_move_out_from_slab_middle_A": [{"S": -0.08}, {"S": {"least": 0.02, "greatest": 0.39}, "Cu": -0.56, "In": -0.49}]}, "ground_state": {"method": "r²SCAN", "program": "dft", "energy_above_hull_meV_per_atom": 6, "magnetic_order": "none"}, "run_times": {"this_property": ["The learned potential PET-OMat, first guess at the structure, which DFT may not use (8 atoms): 9 s on 4 vCPUs (AMD EPYC).", "The learned potential PET-OMat, screening and relaxations of candidate slabs, 4 runs (at most 128 atoms): from 62 s (1 face) to 7.6 min (14 faces) on 16 vCPUs, summing to 12 min.", "r²SCAN single point, 21 runs: from 16 s (48 atoms, 3 k-points, cell with vacuum) to 8.2 min (96 atoms, 28 k-points, cell with vacuum) on 16 vCPUs (AMD EPYC), summing to 35 min.", "r²SCAN single point, 8 runs: from 22 s (8 atoms, 170 k-points) to 68 s (16 atoms, 132 k-points) on 4 vCPUs (AMD EPYC), summing to 5.0 min.", "r²SCAN relaxation in a fixed cell, 8 runs (cell with vacuum): from 29 s (24 atoms, 16 k-points, 5 steps) to 2.4 min (72 atoms, 8 k-points, 5 steps) on 16 vCPUs (AMD EPYC), summing to 8.0 min.", "r²SCAN single point with band energies, 4 runs (cell with vacuum): from 82 s (32 atoms, 25 k-points, bands at 29 k-points) to 3.7 min (72 atoms, 10 k-points, bands at 22 k-points) on 16 vCPUs (AMD EPYC), summing to 8.1 min.", "r²SCAN single point with band energies, 2 runs (8 atoms, bands at 1 k-point): 10 s (75 k-points) and 12 s (5×5×5 k-mesh) on 4 vCPUs (AMD EPYC).", "HSE06 single point (8 atoms, 75 k-points): 12 s on 16 vCPUs (AMD EPYC).", "HSE06 single point, 4 runs (cell with vacuum): from 9.6 min to 13 min (both of those: 24 atoms, 9 k-points) on 16 vCPUs (AMD EPYC), summing to 44 min.", "Together these used 29 vCPU-hours.", "These runs were for 6 cuts of its faces together."]}}